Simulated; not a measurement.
{"formula": "NaAg2ICl6", "space_group": "P1", "property": "relaxed structure and formation energy", "method": {"name": "r²SCAN+rVV10", "program": "dft"}, "notes": ["The values with spin–orbit coupling rest on a further run, with no atom moved. All the others leave it out.", "The hull is built from a list of measured and predicted phases of these elements, in the same method. Most of those were relaxed by a learned potential and then loosely by DFT, which in a few left the potential's cell as it was.", "In our tests the cohesive energies of 22 transition metals missed by 0.4 eV per atom on average, and a compound carries its elements' errors in proportion.", "A label such as Ag1 counts that element's sites, in the structure's order.", "The formation energy is relative to bcc Na, fcc Ag, solid I₂ and Cl₂ molecules.", "Our list of phases has no other structure of this formula, so none was compared."], "caution": "Some of these results are doubtful; see the notes after them.", "structure": {"cell": {"a": 6.29, "b": 7.439, "c": 6.837, "alpha": 67.96, "beta": 92.81, "gamma": 65.66}, "sites": [["Na", "1a", 0, 0, 0], ["Ag", "1a", 0.2733, 0.4435, 0.9035], ["Ag", "1a", 0.8336, 0.4253, 0.3823], ["I", "1a", 0.5016, 1.005, 0.4967], ["Cl", "1a", 0.0786, 0.5897, 0.1676], ["Cl", "1a", 0.2974, 0.8124, 0.7395], ["Cl", "1a", 0.4576, 0.8485, 0.2372], ["Cl", "1a", 0.5479, 0.1923, 0.7232], ["Cl", "1a", 0.7124, 0.2094, 0.2316], ["Cl", "1a", 0.9235, 0.4054, 0.7549]], "relaxed_in": "r²SCAN+rVV10", "before_relaxation": {"source": "a calculated one from the Alexandria database", "space_group": "P1", "cell": {"a": 7.062, "b": 7.161, "c": 7.232, "alpha": 70.25, "beta": 84.85, "gamma": 64.81}, "sites": [["Na", "1a", 0, 0, 0], ["Ag", "1a", 0.2594, 0.4542, 0.8741], ["Ag", "1a", 0.89, 0.4219, 0.3971], ["I", "1a", 0.5574, 0.9878, 0.5382], ["Cl", "1a", 0.1366, 0.5631, 0.1747], ["Cl", "1a", 0.3773, 0.7773, 0.7857], ["Cl", "1a", 0.5196, 0.8266, 0.2962], ["Cl", "1a", 0.6021, 0.1599, 0.7824], ["Cl", "1a", 0.7613, 0.1951, 0.2818], ["Cl", "1a", 0.9853, 0.3804, 0.7435]]}}, "values": {"formation_energy_eV_per_atom": -0.775, "energy_above_hull_meV_per_atom": 73, "cohesive_energy_eV_per_atom": 2.46, "band_gap_eV": 1.08, "gap_is_direct": false, "least_direct_gap_eV": 1.2, "density_g_per_cm3": 3.66, "volume_Å3_per_atom": 26.21, "magnetic_order": "none", "formation_energy_with_spin_orbit_eV_per_atom": -0.776, "band_gap_with_spin_orbit_eV": 1.03, "least_direct_gap_with_spin_orbit_eV": 1.11, "dimensions_of_bonding": 3, "is_polar": true, "nearest_neighbours_Å": {"Ag–Cl": 2.52, "I–Cl": 2.52, "Na–Cl": 2.64}, "neighbours": {"Na": "6 Cl at 2.64 to 2.94 Å [NaCl₆ octahedron, uneven bonds, angles 76 to 108°]", "Ag1": "5 Cl at 2.54 to 2.86 Å", "Ag2": "4 Cl at 2.52 to 2.79 Å [AgCl₄, with angles of 89 to 135°]", "I": "4 Cl (2 at 2.52, 1 at 2.53 and 1 at 2.68 Å) [ICl₄ square, angles 86 to 95°]", "Cl1 and Cl6": "2 Ag at 2.52 to 2.56 Å and 1 Na at 2.64 to 2.66 Å", "Cl2, Cl3 and Cl4": "1 I at 2.52 to 2.53 Å, 1 Ag at 2.62 to 2.79 Å and 1 Na at 2.77 to 2.94 Å", "Cl5": "2 Ag at 2.53 and 2.86 Å, 1 I at 2.68 Å and 1 Na at 2.83 Å"}, "shortest_distances_of_other_pairs_Å": {"Na–Ag": 3.97}, "lowest_mixture_of_other_formulas": [{"formula": "Ag3Cl4", "space_group": "P-1", "share_of_atoms": 0.467, "formation_energy_eV_per_atom": -0.66, "structure_is_by_analogy": true}, {"formula": "ICl3", "space_group": "P-1", "share_of_atoms": 0.267, "formation_energy_eV_per_atom": -0.355, "structure_is_from": "the Materials Project"}, {"formula": "NaCl", "space_group": "Fm-3m", "share_of_atoms": 0.2, "formation_energy_eV_per_atom": -2.147, "structure_is_from": "the Materials Project"}, {"formula": "ICl", "space_group": "P2_1/c", "share_of_atoms": 0.067, "formation_energy_eV_per_atom": -0.251, "structure_is_from": "the Materials Project"}], "energy_above_that_mixture_meV_per_atom": 73}, "notes_on_the_results": {"notes": ["DFT reaches this structure both by itself and after a learned potential has taken the relaxation's first steps. No distortion of lower symmetry was looked for, except any that an order of spins or orbitals brings, so the crystal may be unstable against one.", "The crystal's relaxation moved far from the starting structure.", "Through its 6 Cl, Na shares edges with 2 Ag, and corners with 5 Ag and 4 I. Through its 5 Cl, Ag1 shares edges with 2 Na, and corners with 1 Na, 3 Ag (Ag–Cl–Ag 118 to 125°) and 3 I. Through its 4 Cl, Ag2 shares corners with 4 Na, 3 Ag (Ag–Cl–Ag 118 to 125°) and 2 I. Through its 4 Cl, I shares corners with 4 Na and 5 Ag.", "No lower state came from starting with parallel or opposed spins.", "The band gap is indirect, from the zone-boundary point k = (0, 0.5, 0) to the zone-boundary point k = (0, 0, 0.5). The least direct gap lies at a point near k = (0.24, 0.42, 0.1). Here k is in the reciprocal axes of the conventional cell.", "At its size, the gap in r²SCAN+rVV10 is typically 20 to 40% too narrow, by our tests, and can be under half the real one."], "on_the_method": {"known_error": "On compounds with a large volume per atom in our tests, it missed measured formation enthalpies by 0.06 eV per atom and volumes by 1.7% on average. Its competing phases and elements may have used any of our builds. Put on one zero, their energies agreed within 0.13 meV per atom in nine of ten, but about one magnetic run in fifty ended in another state."}}, "run_times": {"relaxation_and_ground_state": ["The learned potential PET-MAD, first guess at the structure, which DFT may not use (10 atoms): 12 s on 4 vCPUs (AMD EPYC).", "r²SCAN+rVV10 single point, 3 runs (10 atoms): from 10 s (36 k-points, spin-polarised) to 18 s (150 k-points) on 16 vCPUs (Intel Xeon), summing to 42 s.", "r²SCAN+rVV10 single point, 3 runs (10 atoms, 36 k-points): from 11 s (light settings) to 18 s on 4 vCPUs (Intel Xeon), summing to 46 s.", "r²SCAN+rVV10 relaxation, 4 runs (10 atoms): from 6 s (36 k-points, 2 steps) to 57 s (48 k-points, 12 steps) on 16 vCPUs (Intel Xeon), summing to 1.8 min.", "r²SCAN+rVV10 single point with band energies, 2 runs (10 atoms, 36 k-points): 14 s (bands at 144 k-points) and 14 s (bands at 91 k-points) on 16 vCPUs (Intel Xeon).", "r²SCAN+rVV10 single point with band energies (10 atoms, 36 k-points, bands at 30 k-points): 22 s on 4 vCPUs (Intel Xeon).", "r²SCAN+rVV10+SOC single point with band energies (10 atoms, 36 k-points, bands at 15 k-points): 16 s on 16 vCPUs (Intel Xeon).", "Together these used 57 vCPU-minutes."]}}